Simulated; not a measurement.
{"material": "P4/nmm CaHBr(001) on Pnma GeSe(100)", "family": "junctions of semiconductors and insulators", "design": {"substrate": "GeSe", "film": "CaHBr", "fit": 1}, "method": "One abrupt interface between two stoichiometric slabs in vacuum, at 0 K, with the film strained to the substrate. Indices are on the axes of each space group's standard setting. Each crystal was relaxed beforehand in r²SCAN+rVV10 in VASP. The learned potential PET-MAD ranked its faces and endings, and with D3 chose the arrangement, and but for magnetic metals and some other magnets set the film's thinning and inner displacements and each slab's far face, which DFT holds as they are. r²SCAN+rVV10 in our DFT code (PAW, 480 eV, dipole correction) relaxed up to 6 Å on each side of the interface, and the same atoms of each slab alone, for up to three pairs of endings. The values are those of the pair with the highest work of separation less the cost of its two cuts, which is the potential's less what the bare slabs gain in DFT. Band edges are those of the unstrained bulk crystals in HSE06, plus any spin–orbit shift from r²SCAN in VASP, lined up by the atoms' potentials in each slab's middle, and followed to the interface along any field there.", "check_against_measurements": {"summary": "The valence offsets were compared with published measurements on 103 pairs, whatever face was measured, and the conduction offsets on 40, many of them derived from measured gaps. They were 0.91 and 0.93 eV off (root mean square). Half of the valence offsets were within 0.38 eV, but 19 missed by over 1 eV, and the worst by 3.9 eV. Sorted afterwards, those with a face that is said to be made neutral by a partly filled plane, or with a warning of a field, did no better than predicting no change, and those with a gap of over 6 eV were about 1.2 eV off. The work and the dipole are unchecked. About a fifth of the library was added after this comparison: most of its magnets, ordered alloys and semimetals, every crystal of over 24 atoms, and those with Pr, Nd or a noble gas.", "properties": {"valence offset": {"bar": "missed, with a mean error in a change of 0.92 eV, against a bar of 0.35 and 1.76 for predicting no change", "least_change_taken_as_resolved": "0.95 eV"}, "conduction offset": {"bar": "missed, with a mean error in a change of 0.70 eV, against a bar of 0.35 and 1.42 for predicting no change", "least_change_taken_as_resolved": "0.95 eV"}}}, "warnings": ["Nothing tests how far the two crystals would react in time, or whether this interface could be grown. Other faces, endings or oxygen contents can give very different values."], "caution": "Some of these results are doubtful; see the notes after them.", "substrate": {"formula": "GeSe", "space_group": "Pnma", "lattice_lengths_A": [10.904, 3.785, 4.571], "face": "(100)", "cells_in_the_ending": 1, "outer_planes_before_relaxing": "GeSe, GeSe at 2.6 Å", "on_the_relaxed_bare_face": "each element's outermost atom lies at a depth of 0.0 Å for Ge and 0.2 Å for Se", "hse06_gap_eV": 1.33, "r2scan_rvv10_gap_without_spin_orbit_coupling_eV": 1.04, "spin_orbit_coupling_included": true, "bare_ionisation_energy_eV": 4.96, "bare_electron_affinity_eV": 3.63}, "film": {"formula": "CaHBr", "space_group": "P4/nmm", "lattice_lengths_A": [3.84, 3.84, 7.88], "face": "(001)", "cells_in_the_ending": 1, "outer_planes_before_relaxing": "Br, Ca at 1.3 Å, H₂ at 2.6 Å", "on_the_relaxed_bare_face": "each element's outermost atom lies at a depth of 0.0 Å for Br, 1.4 Å for Ca and 2.7 Å for H", "note": "The lattice lengths are the unstrained crystal's, and the bare levels the strained film's.", "hse06_gap_eV": 5.15, "r2scan_rvv10_gap_without_spin_orbit_coupling_eV": 4.43, "spin_orbit_coupling_included": true, "bare_ionisation_energy_eV": 7.35, "bare_electron_affinity_eV": 2.2}, "fit": "5 cells of CaHBr(001) on 4 of GeSe(100), with [100] along [010], in 69.2 Å² and 170 atoms; the film is strained by −1.4% and −4.8% in the plane and +4.2% along its normal", "values": {"valence_offset_eV": -2.46, "conduction_offset_eV": 1.36, "work_of_separation_J_per_m2": 0.24, "shortest_distance_across_A": 3.66, "interface_dipole_eV": -0.07, "alignment": "straddling (type I), with the lower conduction edge in GeSe and the higher valence edge in GeSe"}, "standard_errors": {}, "definitions": {"valence_offset_eV": "The film's valence edge less the substrate's.", "conduction_offset_eV": "The film's conduction edge less the substrate's.", "work_of_separation_J_per_m2": "The energy to part the interface into two relaxed slabs, with the film still strained.", "shortest_distance_across_A": "The shortest distance between an atom of the substrate and one of the film.", "interface_dipole_eV": "How far joining raises the film's levels against the substrate's, from where a common vacuum level puts them."}, "search": ["the learned potential PET-MAD, with D3's dispersion, relaxed 32 placings, and has a work of separation of 0.23 J/m² for this one", "GeSe ends, before relaxing and in one cell of its face, in GeSe, GeSe at 2.6 Å", "CaHBr ends, before relaxing and in one cell of its face, in Br, Ca at 1.3 Å, H₂ at 2.6 Å"], "other_endings": [], "bonding": "shortest distance across 3.66 Å (Br–Se, the film's atom first); contacts within 1.17 times their covalent radii and 0.7 Å of both atoms' shortest: none", "structure": {"cell_A": [[3.785, 0.0, 0.0], [0.0, 18.284, 0.0], [0.0, 0.0, 64.0]], "symbols": "Ge Se Se Ge Ge Se Se Ge Ge Se Se Ge Ge Se Se Ge Ge Se Se Ge Ge Se Se Ge Ge Se Se Ge Ge Se Se Ge Ge Se Se Ge Ge Se Se Ge Ge Se Se Ge Ge Se Se Ge Ge Se Se Ge Ge Se Se Ge Ge Se Se Ge Ge Se Se Ge Ge Se Se Ge Ge Se Se Ge Ge Se Se Ge Ge Se Se Ge Br Ca H H Ca Br Br Ca H H Ca Br Br Ca H H Ca Br Br Ca H H Ca Br Br Ca H H Ca Br Br Ca H H Ca Br Br Ca H H Ca Br Br Ca H H Ca Br Br Ca H H Ca Br Br Ca H H Ca Br Br Ca H H Ca Br Br Ca H H Ca Br Br Ca H H Ca Br Br Ca H H Ca Br Br Ca H H Ca Br", "substrate_atoms": 80, "positions_from_the_learned_potential_A": [[2.83, 2.82, 7.02], [0.94, 4.54, 7.23], [2.84, 2.26, 9.49], [0.94, 0.55, 9.71], [2.84, 4.04, 12.54], [0.95, 2.34, 12.81], [2.84, 0.05, 15.03], [0.95, 1.75, 15.3], [2.84, 2.82, 17.99], [0.95, 4.52, 18.26], [2.84, 2.23, 20.49], [0.95, 0.53, 20.75], [2.84, 4.04, 23.44], [0.95, 2.34, 23.71], [2.84, 0.05, 25.94], [0.95, 1.75, 26.21], [2.91, 2.83, 29.01], [1.02, 4.54, 29.24], [2.91, 2.25, 31.48], [1.02, 0.54, 31.73], [2.83, 7.39, 7.02], [0.94, 9.11, 7.23], [2.84, 6.83, 9.49], [0.94, 5.12, 9.71], [2.84, 8.61, 12.54], [0.95, 6.91, 12.81], [2.84, 4.62, 15.03], [0.95, 6.33, 15.3], [2.84, 7.39, 17.99], [0.95, 9.09, 18.26], [2.84, 6.81, 20.49], [0.95, 5.1, 20.75], [2.84, 8.61, 23.44], [0.95, 6.91, 23.71], [2.84, 4.62, 25.94], [0.95, 6.33, 26.21], [2.92, 7.39, 29.02], [1.02, 9.1, 29.23], [2.92, 6.81, 31.51], [1.02, 5.09, 31.72], [2.83, 11.96, 7.02], [0.94, 13.68, 7.23], [2.84, 11.4, 9.49], [0.94, 9.69, 9.71], [2.84, 13.18, 12.54], [0.95, 11.48, 12.81], [2.84, 9.19, 15.03], [0.95, 10.9, 15.3], [2.84, 11.96, 17.99], [0.95, 13.66, 18.26], [2.84, 11.38, 20.49], [0.95, 9.67, 20.75], [2.84, 13.18, 23.44], [0.95, 11.48, 23.71], [2.84, 9.19, 25.94], [0.95, 10.9, 26.21], [2.92, 11.94, 29.04], [1.02, 13.66, 29.25], [2.92, 11.36, 31.52], [1.03, 9.64, 31.71], [2.83, 16.53, 7.02], [0.94, 18.25, 7.23], [2.84, 15.98, 9.49], [0.94, 14.27, 9.71], [2.84, 17.75, 12.54], [0.95, 16.05, 12.81], [2.84, 13.76, 15.03], [0.95, 15.47, 15.3], [2.84, 16.53, 17.99], [0.95, 18.23, 18.26], [2.84, 15.95, 20.49], [0.95, 14.24, 20.75], [2.84, 17.75, 23.44], [0.95, 16.05, 23.71], [2.84, 13.76, 25.94], [0.95, 15.47, 26.21], [2.91, 16.53, 29.02], [1.02, 18.24, 29.26], [2.92, 15.94, 31.49], [1.02, 14.22, 31.71], [1.15, 14.74, 56.98], [3.04, 12.91, 55.57], [3.04, 14.74, 54.24], [1.14, 12.91, 54.26], [1.14, 14.74, 52.92], [3.04, 12.91, 51.55], [1.15, 14.73, 48.75], [3.04, 12.91, 47.37], [3.04, 14.73, 46.04], [1.15, 12.9, 46.05], [1.15, 14.73, 44.72], [3.04, 12.91, 43.34], [1.15, 14.73, 40.54], [3.04, 12.91, 39.16], [3.04, 14.73, 37.83], [1.15, 12.9, 37.85], [1.15, 14.74, 36.52], [3.04, 12.92, 35.11], [1.15, 11.08, 56.98], [3.04, 9.25, 55.57], [3.04, 11.08, 54.24], [1.14, 9.25, 54.26], [1.14, 11.08, 52.92], [3.04, 9.25, 51.55], [1.15, 11.08, 48.75], [3.04, 9.25, 47.37], [3.04, 11.08, 46.04], [1.15, 9.25, 46.05], [1.15, 11.08, 44.72], [3.04, 9.25, 43.34], [1.15, 11.08, 40.54], [3.04, 9.25, 39.16], [3.04, 11.08, 37.82], [1.15, 9.25, 37.84], [1.14, 11.08, 36.5], [3.03, 9.25, 35.1], [1.15, 7.42, 56.98], [3.04, 5.59, 55.57], [3.04, 7.42, 54.24], [1.14, 5.59, 54.26], [1.14, 7.42, 52.92], [3.04, 5.59, 51.55], [1.15, 7.42, 48.75], [3.04, 5.59, 47.37], [3.04, 7.42, 46.04], [1.15, 5.59, 46.05], [1.15, 7.42, 44.72], [3.04, 5.59, 43.34], [1.15, 7.42, 40.54], [3.04, 5.6, 39.16], [3.04, 7.42, 37.82], [1.15, 5.6, 37.85], [1.14, 7.43, 36.51], [3.04, 5.58, 35.12], [1.15, 3.77, 56.98], [3.04, 1.94, 55.57], [3.04, 3.76, 54.24], [1.14, 1.94, 54.26], [1.14, 3.76, 52.92], [3.04, 1.93, 51.55], [1.15, 3.76, 48.75], [3.04, 1.93, 47.37], [3.04, 3.76, 46.04], [1.15, 1.93, 46.05], [1.15, 3.76, 44.72], [3.04, 1.93, 43.34], [1.15, 3.76, 40.54], [3.04, 1.94, 39.17], [3.04, 3.77, 37.84], [1.15, 1.94, 37.86], [1.15, 3.76, 36.53], [3.04, 1.94, 35.13], [1.15, 0.11, 56.98], [3.04, 16.57, 55.57], [3.04, 0.11, 54.24], [1.14, 16.56, 54.26], [1.14, 0.11, 52.92], [3.04, 16.56, 51.55], [1.15, 0.11, 48.75], [3.04, 16.56, 47.37], [3.04, 0.11, 46.04], [1.15, 16.56, 46.05], [1.15, 0.11, 44.72], [3.04, 16.56, 43.34], [1.15, 0.11, 40.54], [3.04, 16.56, 39.17], [3.04, 0.11, 37.84], [1.15, 16.56, 37.86], [1.15, 0.11, 36.53], [3.04, 16.57, 35.14]], "relaxed_positions_A": [[2.83, 2.82, 7.02], [0.94, 4.54, 7.23], [2.84, 2.26, 9.49], [0.94, 0.55, 9.71], [2.84, 4.04, 12.54], [0.95, 2.34, 12.81], [2.84, 0.05, 15.03], [0.95, 1.75, 15.3], [2.84, 2.82, 17.99], [0.95, 4.52, 18.26], [2.84, 2.23, 20.49], [0.95, 0.53, 20.75], [2.84, 4.04, 23.44], [0.95, 2.34, 23.71], [2.84, 0.05, 25.94], [0.95, 1.75, 26.21], [2.91, 2.83, 29.01], [1.02, 4.54, 29.24], [2.91, 2.25, 31.48], [1.02, 0.54, 31.73], [2.83, 7.39, 7.02], [0.94, 9.11, 7.23], [2.84, 6.83, 9.49], [0.94, 5.12, 9.71], [2.84, 8.61, 12.54], [0.95, 6.91, 12.81], [2.84, 4.62, 15.03], [0.95, 6.33, 15.3], [2.84, 7.39, 17.99], [0.95, 9.09, 18.26], [2.84, 6.81, 20.49], [0.95, 5.1, 20.75], [2.84, 8.61, 23.44], [0.95, 6.91, 23.71], [2.84, 4.62, 25.94], [0.95, 6.33, 26.21], [2.92, 7.39, 29.02], [1.02, 9.1, 29.23], [2.92, 6.81, 31.51], [1.02, 5.09, 31.72], [2.83, 11.96, 7.02], [0.94, 13.68, 7.23], [2.84, 11.4, 9.49], [0.94, 9.69, 9.71], [2.84, 13.18, 12.54], [0.95, 11.48, 12.81], [2.84, 9.19, 15.03], [0.95, 10.9, 15.3], [2.84, 11.96, 17.99], [0.95, 13.66, 18.26], [2.84, 11.38, 20.49], [0.95, 9.67, 20.75], [2.84, 13.18, 23.44], [0.95, 11.48, 23.71], [2.84, 9.19, 25.94], [0.95, 10.9, 26.21], [2.92, 11.94, 29.04], [1.02, 13.66, 29.25], [2.92, 11.36, 31.52], [1.03, 9.64, 31.71], [2.83, 16.53, 7.02], [0.94, 18.25, 7.23], [2.84, 15.98, 9.49], [0.94, 14.27, 9.71], [2.84, 17.75, 12.54], [0.95, 16.05, 12.81], [2.84, 13.76, 15.03], [0.95, 15.47, 15.3], [2.84, 16.53, 17.99], [0.95, 18.23, 18.26], [2.84, 15.95, 20.49], [0.95, 14.24, 20.75], [2.84, 17.75, 23.44], [0.95, 16.05, 23.71], [2.84, 13.76, 25.94], [0.95, 15.47, 26.21], [2.91, 16.53, 29.02], [1.02, 18.24, 29.26], [2.92, 15.94, 31.49], [1.02, 14.22, 31.71], [1.15, 14.74, 56.98], [3.04, 12.91, 55.57], [3.04, 14.74, 54.24], [1.14, 12.91, 54.26], [1.14, 14.74, 52.92], [3.04, 12.91, 51.55], [1.15, 14.73, 48.75], [3.04, 12.91, 47.37], [3.04, 14.73, 46.04], [1.15, 12.9, 46.05], [1.15, 14.73, 44.72], [3.04, 12.91, 43.34], [1.15, 14.73, 40.54], [3.04, 12.91, 39.16], [3.04, 14.73, 37.83], [1.15, 12.9, 37.85], [1.15, 14.74, 36.52], [3.04, 12.92, 35.11], [1.15, 11.08, 56.98], [3.04, 9.25, 55.57], [3.04, 11.08, 54.24], [1.14, 9.25, 54.26], [1.14, 11.08, 52.92], [3.04, 9.25, 51.55], [1.15, 11.08, 48.75], [3.04, 9.25, 47.37], [3.04, 11.08, 46.04], [1.15, 9.25, 46.05], [1.15, 11.08, 44.72], [3.04, 9.25, 43.34], [1.15, 11.08, 40.54], [3.04, 9.25, 39.16], [3.04, 11.08, 37.82], [1.15, 9.25, 37.84], [1.14, 11.08, 36.5], [3.03, 9.25, 35.1], [1.15, 7.42, 56.98], [3.04, 5.59, 55.57], [3.04, 7.42, 54.24], [1.14, 5.59, 54.26], [1.14, 7.42, 52.92], [3.04, 5.59, 51.55], [1.15, 7.42, 48.75], [3.04, 5.59, 47.37], [3.04, 7.42, 46.04], [1.15, 5.59, 46.05], [1.15, 7.42, 44.72], [3.04, 5.59, 43.34], [1.15, 7.42, 40.54], [3.04, 5.6, 39.16], [3.04, 7.42, 37.82], [1.15, 5.6, 37.85], [1.14, 7.43, 36.51], [3.04, 5.58, 35.12], [1.15, 3.77, 56.98], [3.04, 1.94, 55.57], [3.04, 3.76, 54.24], [1.14, 1.94, 54.26], [1.14, 3.76, 52.92], [3.04, 1.93, 51.55], [1.15, 3.76, 48.75], [3.04, 1.93, 47.37], [3.04, 3.76, 46.04], [1.15, 1.93, 46.05], [1.15, 3.76, 44.72], [3.04, 1.93, 43.34], [1.15, 3.76, 40.54], [3.04, 1.94, 39.17], [3.04, 3.77, 37.84], [1.15, 1.94, 37.86], [1.15, 3.76, 36.53], [3.04, 1.94, 35.13], [1.15, 0.11, 56.98], [3.04, 16.57, 55.57], [3.04, 0.11, 54.24], [1.14, 16.56, 54.26], [1.14, 0.11, 52.92], [3.04, 16.56, 51.55], [1.15, 0.11, 48.75], [3.04, 16.56, 47.37], [3.04, 0.11, 46.04], [1.15, 16.56, 46.05], [1.15, 0.11, 44.72], [3.04, 16.56, 43.34], [1.15, 0.11, 40.54], [3.04, 16.56, 39.17], [3.04, 0.11, 37.84], [1.15, 16.56, 37.86], [1.15, 0.11, 36.53], [3.04, 16.57, 35.14]], "largest_force_eV_per_A": 0.078}, "notes_on_the_results": {"warnings": ["The calculated cell of GeSe differs in shape from its measured one by over 5%, so the fit and the strains may not be the real crystal's."]}, "run_times": ["structure search with the learned potential PET-MAD and D3 (170 atoms): 178 s on 16 vCPUs (AMD EPYC).", "r²SCAN+rVV10 potentials and edges of a bulk crystal in our DFT code, 2 runs (6 to 8 atoms): 5 to 7 s each on 16 vCPUs (AMD EPYC).", "HSE06 band edges of a bulk crystal in our DFT code, 2 runs (6 to 8 atoms): 5 to 10 s each on 16 vCPUs (AMD EPYC).", "r²SCAN+rVV10 relaxation of a slab in our DFT code, 3 runs (80 to 170 atoms): 60 to 321 s each on 16 vCPUs (Intel Xeon).", "r²SCAN+rVV10 single point of a slab in our DFT code, 3 runs (80 to 170 atoms): 41 to 308 s each on 16 vCPUs (Intel Xeon)."]}